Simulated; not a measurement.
{"material": "amorphous SiO₂/largely crystalline HfO₂ with an oxide layer of 50% La and 50% Na, at 10.9×10¹⁴ cations/cm²", "family": "thinner and thicker dipole layers between amorphous silica and largely crystalline hafnia", "design": {"dopant": "Na", "codopant": "La", "share": 50, "cations": 12}, "added_cations_1e14_per_cm2": {"La": 5.44, "Na": 5.44}, "method": "Learned potentials made this structure. NEP89 quenched the two films, and PET-MAD relaxed them, and then, with every mass set to 25 u, melted the middle of the stack at 5000 K, held it at 3200 K for 4.5 ps, cooled it to 1400 K in 9 ps and then to 100 K, and relaxed it. r²SCAN at 500 eV (PAW, Γ point, dipole correction) then relaxed it for up to 12 steps, towards 0.12 eV/Å. Atoms tagged 0 stayed where the potentials put them, and those tagged 2 moved as one body. The undoped stacks' and crystalline oxides' values were calculated beforehand in the DFT code, with the same PAW files. A threshold shift is the vacuum step of a blank, which is the same stack with a layer of HfO₂, less this stack's. The blank's layer has as many cations as this one. What HSE06 adds to the blank is taken from a blank with eight. No cell was tested for whether bonds still join the silica to the hafnia.", "check_against_measurements": "At this dose the method failed its check. With La, Al and Y, mean shifts from the blank were 0.37 V off, where predicting no shift gives 0.29, though the three came out in the measured order. From the stack with no layer, which wasn't the check's zero, they were 0.20 V off. The measured values were interpolated or scaled from other doses, and the other elements and quantities are unchecked at this one. Measured with La alone, in other stacks: −55 mV for each 10¹⁴/cm² (Suarez-Segovia et al., IEEE Electron Device Letters), and −0.35 V from a cap of unknown dose (Sato et al., VLSI Symposium 2008). No measured shift was compared for Na.", "limits": "There is no silicon channel, gate metal or fixed charge, and the layer was put at the interface by hand. The potentials have no explicit long-range electrostatics. PET-MAD's energies favour large dipoles more than r²SCAN's do, so it probably exaggerates differences between layers. The slab's free faces can set its gap. The melt's height is fixed by an assumed volume for each oxide, which the added thickness mostly repeats.", "note": "This is one small glass. Its step scatters from glass to glass by 0.6 to 1.2 V, depending on the layer, so only the mean of many is a prediction. A state's shares are as the DFT code divides it among the atoms, and another division would give other shares.", "zero_of_the_shifts": "The blank only adds HfO₂ to HfO₂, which should shift nothing, yet its vacuum step lies 0.41 ± 0.05 V from that of the stack with no layer, for an unknown cause. So the zero of these shifts is unsure by about that much, and those from the blank were mostly more negative than the measured ones.", "threshold_shift_of_all_cells_V": {"mean": -1.613, "standard_error": 0.081, "cells": 126, "mean_from_the_stack_with_no_layer": -1.198}, "r2SCAN": {"vacuum_step_hafnia_less_silica_eV": 0.891, "slab_gap_eV": 2.988, "highest_filled_state_shares": {"O": 0.94, "Si": 0.0, "Hf": 0.02, "La": 0.04, "Na": 0.0}, "lowest_empty_state_shares": {"O": 0.68, "Si": 0.25, "Hf": 0.0, "La": 0.01, "Na": 0.06}, "threshold_shift_V": -2.127, "largest_force_left_eV_per_angstrom": 0.109, "dopants": {"La": {"effective_coordination_number": 5.19, "oxygen_bond_angstrom": 2.408, "share_of_its_oxygens_on_Si": 0.14, "share_of_its_oxygens_on_Hf": 0.73}, "Na": {"effective_coordination_number": 3.97, "oxygen_bond_angstrom": 2.32, "share_of_its_oxygens_on_Si": 0.79, "share_of_its_oxygens_on_Hf": 0.16}}, "Si_O_Si_bridges": 45, "oxygens_on_one_Si": 6, "O_O_bonds": 0}, "structure_from_the_learned_potentials": {"cell_angstrom": [10.5, 10.5, 30.0], "elements": "O Si O O Si Si O O O O O Si O Si O Si O O Si O O O O Si Si O Si O Si O Si O O O Si Si O O Si O O O Si O Si O Si Si Si O O O Si Si O O O Si O O O O O O O Si O O O O O O O O O Hf Hf O O O O O O O O Hf O O O O O O O Hf O O O O O O Hf Hf O O O O Hf O Hf Hf O O O Hf Hf O O O O Hf O O O Hf O Hf O O O Hf Hf Hf O Hf O Hf O Hf Hf Hf Hf O O Hf La O La La La O O O Na Na Na O O O O O La Na O O Na La O Na", "tags": "100000110010011000101101101111001010101110010001001100001110001000001010212211122222122112221212211112211111122111121221112122222222221111221111111111111111111111111111", "positions_angstrom": [[8.365, 9.638, 9.683], [5.124, 1.172, 6.273], [5.323, 3.706, 8.611], [8.865, 1.651, 5.976], [7.66, 2.62, 6.495], [10.136, 1.412, 6.946], [5.706, 4.948, 13.91], [2.69, 0.562, 13.352], [8.237, 4.099, 6.242], [4.528, 6.225, 8.617], [1.263, 9.499, 9.939], [8.641, 9.618, 8.103], [7.549, 8.554, 5.251], [3.63, 0.823, 12.104], [2.283, 4.283, 12.455], [0.167, 6.698, 8.637], [8.772, 8.165, 7.401], [3.753, 8.69, 9.078], [2.734, 9.892, 9.444], [9.89, 0.076, 7.824], [9.467, 3.998, 10.285], [5.221, 0.455, 12.461], [0.75, 8.021, 7.841], [0.623, 8.559, 11.075], [8.937, 0.04, 10.916], [2.434, 0.303, 8.136], [6.755, 6.81, 11.125], [9.882, 9.469, 11.704], [2.585, 3.466, 11.128], [3.255, 4.428, 9.979], [5.025, 7.752, 8.661], [9.002, 6.321, 5.432], [6.212, 1.655, 10.24], [10.246, 2.674, 7.974], [6.398, 4.418, 12.599], [6.013, 2.256, 8.808], [7.782, 0.547, 11.951], [3.163, 4.462, 7.213], [10.31, 2.717, 9.704], [10.202, 5.8, 12.354], [6.982, 7.609, 12.463], [3.552, 1.296, 5.892], [1.809, 5.321, 6.911], [3.655, 2.334, 11.523], [9.44, 5.14, 6.46], [1.423, 5.681, 8.464], [2.34, 0.419, 6.527], [9.084, 5.13, 11.511], [8.935, 7.883, 5.792], [7.305, 10.165, 7.378], [3.43, 0.014, 10.728], [8.022, 4.494, 12.569], [4.047, 4.688, 8.605], [1.264, 8.144, 6.291], [5.156, 1.198, 7.911], [0.493, 4.634, 6.191], [6.135, 7.684, 9.851], [6.392, 1.386, 11.825], [9.659, 1.356, 10.31], [9.471, 5.82, 7.938], [0.996, 1.225, 6.121], [10.416, 8.448, 5.388], [8.165, 6.157, 10.558], [2.024, 6.709, 6.045], [6.22, 2.295, 5.783], [6.49, 9.203, 6.33], [7.465, 2.416, 8.099], [5.609, 8.139, 7.185], [0.039, 7.272, 10.127], [2.268, 9.375, 6.004], [1.312, 2.812, 10.292], [5.518, 10.246, 5.595], [4.431, 5.014, 24.699], [0.304, 1.45, 21.014], [6.916, 10.262, 22.932], [8.39, 3.263, 24.318], [9.538, 6.708, 20.403], [5.656, 8.518, 21.088], [10.286, 2.871, 18.762], [1.666, 3.259, 22.933], [4.433, 8.511, 24.696], [6.913, 3.264, 22.936], [9.638, 3.271, 22.731], [4.434, 1.512, 24.696], [0.248, 5.008, 21.113], [5.801, 5.014, 23.226], [4.391, 10.265, 22.739], [5.279, 1.49, 21.057], [8.405, 4.764, 16.668], [1.666, 6.759, 22.935], [1.991, 1.507, 24.746], [9.686, 1.515, 24.685], [8.095, 10.214, 18.974], [0.552, 5.01, 23.218], [0.209, 10.127, 18.839], [7.245, 8.514, 24.747], [1.99, 5.007, 24.748], [5.468, 7.064, 18.988], [2.683, 2.759, 19.793], [3.454, 5.195, 19.754], [1.412, 1.46, 19.047], [0.555, 8.509, 23.215], [4.387, 6.765, 22.74], [5.587, 5.047, 21.152], [6.503, 8.612, 17.104], [0.463, 6.976, 18.946], [6.755, 1.429, 19.286], [5.56, 3.124, 19.034], [6.922, 8.504, 19.266], [0.556, 1.509, 23.215], [7.246, 1.512, 24.746], [4.259, 7.907, 14.967], [8.366, 8.456, 20.789], [9.473, 10.217, 20.573], [4.345, 3.439, 20.59], [1.991, 8.511, 24.746], [2.988, 8.306, 17.851], [6.915, 6.762, 22.936], [1.668, 10.26, 22.93], [1.67, 8.62, 19.304], [2.116, 6.123, 16.166], [6.22, 2.806, 12.503], [9.684, 5.015, 24.692], [9.601, 3.357, 20.643], [9.686, 8.511, 24.687], [8.392, 6.761, 24.319], [4.386, 3.268, 22.741], [9.638, 6.764, 22.73], [7.244, 5.012, 24.749], [3.136, 3.258, 24.325], [8.392, 10.261, 24.316], [5.803, 1.512, 23.224], [9.641, 10.263, 22.73], [3.138, 10.259, 24.322], [0.36, 8.607, 21.049], [9.375, 2.991, 16.935], [4.961, 5.737, 16.744], [4.385, 6.687, 20.626], [3.138, 6.759, 24.325], [5.804, 8.513, 23.224], [4.311, 10.09, 20.664], [8.413, 4.861, 20.112], [8.274, 7.051, 18.703], [4.642, 7.703, 16.882], [1.603, 2.156, 14.989], [9.531, 8.198, 15.61], [3.502, 5.559, 14.328], [6.774, 5.096, 18.324], [2.774, 4.324, 17.483], [9.788, 1.385, 15.818], [2.647, 0.007, 19.694], [5.882, 5.374, 11.325], [7.524, 4.874, 8.875], [9.271, 7.734, 13.261], [5.602, 8.934, 13.499], [3.11, 8.258, 20.693], [1.562, 8.053, 12.223], [8.224, 1.699, 20.616], [1.996, 1.799, 17.216], [5.565, 10.251, 19.125], [10.391, 6.346, 16.646], [7.094, 6.044, 15.143], [3.233, 3.579, 15.382], [0.485, 3.958, 16.227], [1.63, 6.028, 11.335], [8.751, 9.954, 16.703], [7.654, 2.045, 17.625], [2.339, 8.93, 14.131]]}, "structure_after_r2SCAN": {"cell_angstrom": [10.5, 10.5, 30.0], "elements": "O Si O O Si Si O O O O O Si O Si O Si O O Si O O O O Si Si O Si O Si O Si O O O Si Si O O Si O O O Si O Si O Si Si Si O O O Si Si O O O Si O O O O O O O Si O O O O O O O O O Hf Hf O O O O O O O O Hf O O O O O O O Hf O O O O O O Hf Hf O O O O Hf O Hf Hf O O O Hf Hf O O O O Hf O O O Hf O Hf O O O Hf Hf Hf O Hf O Hf O Hf Hf Hf Hf O O Hf La O La La La O O O Na Na Na O O O O O La Na O O Na La O Na", "tags": "100000110010011000101101101111001010101110010001001100001110001000001010212211122222122112221212211112211111122111121221112122222222221111221111111111111111111111111111", "positions_angstrom": [[8.358, 9.657, 9.679], [5.124, 1.172, 6.273], [5.323, 3.706, 8.611], [8.865, 1.651, 5.976], [7.66, 2.62, 6.495], [10.136, 1.412, 6.946], [5.903, 5.038, 13.928], [2.598, 0.475, 13.192], [8.237, 4.099, 6.242], [4.528, 6.225, 8.617], [1.27, 9.527, 9.923], [8.641, 9.618, 8.103], [7.549, 8.554, 5.251], [3.628, 0.815, 12.056], [2.031, 4.134, 12.326], [0.167, 6.698, 8.637], [8.772, 8.165, 7.401], [3.753, 8.69, 9.078], [2.744, 9.897, 9.435], [9.89, 0.076, 7.824], [9.643, 4.072, 10.229], [5.208, 0.446, 12.435], [0.75, 8.021, 7.841], [0.634, 8.584, 11.056], [8.92, 0.07, 10.912], [2.434, 0.303, 8.136], [6.748, 6.776, 11.114], [9.905, 9.521, 11.677], [2.545, 3.383, 11.045], [3.237, 4.411, 9.96], [5.025, 7.752, 8.661], [9.002, 6.321, 5.432], [6.24, 1.724, 10.261], [10.246, 2.674, 7.974], [6.492, 4.387, 12.633], [6.013, 2.256, 8.808], [7.768, 0.55, 11.954], [3.163, 4.462, 7.213], [10.345, 2.706, 9.674], [10.143, 5.861, 12.391], [6.942, 7.618, 12.426], [3.552, 1.296, 5.892], [1.809, 5.321, 6.911], [3.679, 2.344, 11.506], [9.44, 5.14, 6.46], [1.423, 5.681, 8.464], [2.34, 0.419, 6.527], [9.128, 5.122, 11.48], [8.935, 7.883, 5.792], [7.305, 10.165, 7.378], [3.506, 0.065, 10.636], [8.1, 4.277, 12.395], [4.047, 4.688, 8.605], [1.264, 8.144, 6.291], [5.156, 1.198, 7.911], [0.493, 4.634, 6.191], [6.145, 7.657, 9.833], [6.38, 1.405, 11.852], [9.599, 1.41, 10.309], [9.471, 5.82, 7.938], [0.996, 1.225, 6.121], [10.416, 8.448, 5.388], [8.176, 6.146, 10.552], [2.024, 6.709, 6.045], [6.22, 2.295, 5.783], [6.49, 9.203, 6.33], [7.465, 2.416, 8.099], [5.609, 8.139, 7.185], [0.019, 7.299, 10.111], [2.268, 9.375, 6.004], [1.383, 2.635, 10.141], [5.518, 10.246, 5.595], [4.089, 4.869, 24.239], [-0.039, 1.303, 20.557], [6.574, 10.118, 22.471], [8.049, 3.118, 23.858], [9.208, 6.551, 19.938], [5.33, 8.379, 20.632], [9.968, 2.732, 18.321], [1.324, 3.115, 22.472], [4.091, 8.367, 24.235], [6.571, 3.119, 22.475], [9.296, 3.127, 22.271], [4.092, 1.368, 24.236], [-0.101, 4.869, 20.646], [5.459, 4.869, 22.766], [4.049, 10.12, 22.278], [4.955, 1.346, 20.589], [8.176, 4.712, 16.252], [1.324, 6.615, 22.474], [1.649, 1.363, 24.286], [9.344, 1.37, 24.224], [7.732, 10.092, 18.549], [0.21, 4.866, 22.757], [-0.155, 10.007, 18.354], [6.903, 8.37, 24.286], [1.648, 4.863, 24.287], [5.122, 6.951, 18.533], [2.353, 2.637, 19.329], [3.11, 5.064, 19.338], [1.076, 1.328, 18.614], [0.213, 8.364, 22.755], [4.045, 6.62, 22.28], [5.261, 4.898, 20.686], [6.211, 8.442, 16.646], [0.144, 6.838, 18.482], [6.401, 1.298, 18.843], [5.201, 2.988, 18.566], [6.616, 8.359, 18.836], [0.214, 1.364, 22.754], [6.904, 1.367, 24.285], [4.109, 7.764, 14.624], [8.041, 8.322, 20.347], [9.132, 10.09, 20.135], [4.018, 3.295, 20.148], [1.649, 8.366, 24.286], [2.588, 8.315, 17.325], [6.573, 6.618, 22.476], [1.326, 10.116, 22.469], [1.318, 8.506, 18.854], [1.876, 6.038, 15.678], [6.176, 2.784, 12.606], [9.342, 4.871, 24.231], [9.246, 3.214, 20.187], [9.344, 8.367, 24.226], [8.05, 6.616, 23.859], [4.044, 3.124, 22.28], [9.296, 6.619, 22.27], [6.902, 4.868, 24.289], [2.794, 3.114, 23.864], [8.05, 10.117, 23.856], [5.461, 1.368, 22.764], [9.3, 10.119, 22.27], [2.796, 10.114, 23.862], [0.029, 8.482, 20.582], [9.068, 2.929, 16.495], [4.514, 5.613, 16.413], [4.067, 6.541, 20.188], [2.796, 6.614, 23.864], [5.462, 8.369, 22.764], [3.975, 9.943, 20.2], [8.065, 4.7, 19.645], [7.919, 6.888, 18.288], [4.31, 7.604, 16.568], [1.319, 2.148, 14.566], [9.169, 8.13, 15.244], [3.509, 5.43, 14.131], [6.446, 4.925, 17.818], [2.451, 4.174, 17.142], [9.464, 1.362, 15.31], [2.274, -0.126, 19.312], [5.928, 5.322, 11.328], [7.533, 4.837, 8.911], [9.145, 7.796, 13.064], [5.477, 8.932, 13.404], [2.79, 8.096, 20.177], [1.584, 8.045, 12.163], [7.87, 1.559, 20.174], [1.642, 1.627, 16.777], [5.204, 10.11, 18.644], [10.163, 6.226, 16.168], [7.01, 6.722, 14.963], [3.059, 3.422, 15.076], [0.25, 3.867, 15.876], [1.572, 6.011, 11.368], [8.526, 9.951, 16.322], [7.377, 1.988, 17.235], [2.182, 8.84, 14.167]]}, "run_times": ["melt and quench of 2 cells with the learned potential PET-MAD, 64 runs (168 atoms): 3,001 to 10,819 s each on 4 vCPUs (AMD EPYC, Intel Xeon).", "r²SCAN relaxation, 126 runs (168 atoms): 140 to 1,086 s each on 16 vCPUs (AMD EPYC, Intel Xeon).", "HSE06 single point, 4 runs (168 atoms): 629 to 934 s each on 16 vCPUs (AMD EPYC, Intel Xeon)."]}